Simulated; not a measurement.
{"title": "CF₄ breaking its C–F bond, on bare Ag(111)", "sort": "an etchant's dissociation", "process": "chemical etching, by neutral molecules or atoms in a vacuum, with no ions, light or solvent", "equation": "the surface + CF₄(g) → CF₃ (on 1 Ag) + F (on 3 Ag)", "notation": "A star marks an atom that is bound to the rest of the solid, a dot a dangling bond, and (g) one molecule or atom in the gas.", "surface": "bare Ag(111).", "molecules": ["CF₄, carbon tetrafluoride"], "series": [{"series": "A molecule breaks one of its bonds on a bare surface (the surface: bare Ag(111))", "what_changes": "the etchant", "here": "CF₄"}, {"series": "A molecule breaks one of its bonds on a bare surface (the etchant: CF₄)", "what_changes": "the surface and its site", "here": "bare Ag(111)"}], "method": {"slab": "The slab was cut from the bulk crystal, with 4 atomic layers. The lowest 2 are held at the bulk's places. For this record DFT relaxed all but the 32 held atoms of the slab's 64 (Ag₆₄), in a periodic cell of 11.53 by 11.53 Å at 120° (1.15 nm²) that is 25 Å high.", "dft": "Plane-wave PAW DFT, with a cutoff of 570 eV (around which the plane waves fade out), a 4×4 mesh of k-points shifted from Γ by 0.5 and 0.5 of a step, Gaussian smearing of 0.2 eV and a dipole correction. Each gas is one molecule in a box, at the same cutoff. Structures were converged on r²SCAN+rVV10's own forces, to 0.03 eV/Å unless a doubt says otherwise, by our optimiser, in which a learned potential only chooses the next point. Each energy is then a single point with a search for lower electronic states, magnetic ones included. The values in rev-vdW-DF2 and RPBE are such single points on r²SCAN+rVV10's structures, and not those methods' own minima or saddles. RPBE has no dispersion term, so can put a state that dispersion binds, as it does a large adsorbed molecule, far too high.", "search": "Paths were searched with the potential PET-MAD (PET-MAD-S 1.6, learned from r²SCAN without spin), with D3(BJ) added. From 2 choices of reacting atoms it relaxed 137 poses with the bonds half made, tried to climb from 25 of them to saddles, and drove the bonds from 10 other starts, and found 33 paths, repeats included. The choices were of these sorts: with only F drawn to Ag; with F drawn to Ag and C to Ag. 6 of the lowest paths were then tried in DFT. The record gives one that runs downhill from the gas if there is one, and otherwise the lowest, preferring those without side reactions. Each saddle has a negative curvature in DFT, and was followed down on both sides. A lower path, or another reaction altogether, may exist. Any barrier between the gas and the path's start wasn't searched for in DFT. Beside those counts, a second search from 33 new starts, with another learned potential, offered DFT two further paths. The path that is given came from it. The lowest product was sought from poses of the whole gas, and then by 418 relaxations in another learned potential, with the fragments set down at random sites or as in like cases' products. DFT relaxed 4 of the forms that those searches gave. The times that are listed leave out those searches' runs on the potentials.", "zero_point_terms": "They are harmonic, from the vibrations of 6 atoms at and around the reacting bonds, with all the others held.", "warnings": "The optimiser's points go through the program's interface for dynamics, which can warn of a trajectory's energy whenever the search jumps to an unrelated structure. A real change of electronic state at a given structure shows against its single point, and is then listed as a doubt."}, "known_errors": ["This sort of step hasn't been checked against measurements. Where 17 saddles from the same search were set against experiments, mostly for small molecules on silicon and metals, r²SCAN+rVV10's energy from the gas was off by 0.38 eV on average (70% of their mean size), and too low in 16. In a related check of 14 measured bonds of H, O, Cl and I atoms to metals, r²SCAN+rVV10 overbound by a mean 12% (28% in the four with a halogen), where RPBE erred by 5%.", "In a random 44 steps with a whole barrier, a harder search from another seed moved that by a mean 0.04 eV (3%), and lowered no highest saddle by over 0.05 eV, but in two it found only a barrier 0.3 or 0.5 eV (5 or 48%) higher. Of eight with a partial or stray path, it lowered one by 1.05 eV (75% of those barriers' mean). Of 11 with no barrier, it gave a saddle in one. ", "Energies are electronic ones, extrapolated to no smearing, with no zero-point, thermal or entropy terms and no spin–orbit coupling. They hold for this slab and coverage, and the slab's size wasn't varied for this case."], "reacting_bonds": {"mechanism_searched": "One C–F bond parts. The halves were drawn towards open atoms of the surface, but are free to end anywhere, or to part further.", "site_and_mechanism": "with only F drawn to Ag", "bonds_to_break": ["F66–C65"], "pairs_that_the_search_drew_together": ["Ag49–F66"]}, "outcome": "One saddle was found on the path.", "values": [{"quantity": "barrier", "definition": "The energy of the saddle less that of the path's start.", "eV": {"r²SCAN+rVV10": 1.97, "rev-vdW-DF2": 1.95, "RPBE": 2.09}, "agreement": "The slab's 2 methods with dispersion span 0.02 eV, or 1% of r²SCAN+rVV10's value.", "zero_point_term_to_add_eV": {"r²SCAN+rVV10": -0.11}}, {"quantity": "saddle's energy from the gas", "definition": "The energy of the saddle less that of the reactants apart. It's negative where the saddle lies below the gas's level.", "eV": {"r²SCAN+rVV10": 1.76, "rev-vdW-DF2": 1.83, "RPBE": 2.23}, "agreement": "The slab's 2 methods with dispersion agree on the sign, and span 0.07 eV, or 4% of r²SCAN+rVV10's value. RPBE, without dispersion, has the same sign as r²SCAN+rVV10.", "zero_point_term_to_add_eV": {"r²SCAN+rVV10": -0.1}}, {"quantity": "reverse barrier", "definition": "The energy of the saddle less that of the path's end.", "eV": {"r²SCAN+rVV10": 1.31, "rev-vdW-DF2": 1.1, "RPBE": 0.88}, "agreement": "The slab's 2 methods with dispersion span 0.21 eV, or 16% of r²SCAN+rVV10's value.", "zero_point_term_to_add_eV": {"r²SCAN+rVV10": -0.01}}, {"quantity": "largest rise", "definition": "Each method's own largest rise from one state to a later one, between the reactants and the products, among the states that it calculated. In r²SCAN+rVV10 it's from the path's start to the saddle.", "eV": {"r²SCAN+rVV10": 1.97, "rev-vdW-DF2": 1.95, "RPBE": 2.23}, "agreement": "The slab's 2 methods with dispersion span 0.02 eV, or 1% of r²SCAN+rVV10's value.", "zero_point_term_to_add_eV": {"r²SCAN+rVV10": -0.11}}, {"quantity": "adsorption energy", "definition": "The energy of the path's start less that of the reactants apart. It's negative where the gas binds, before it reacts. Only places near the reacting sites were searched.", "eV": {"r²SCAN+rVV10": -0.21, "rev-vdW-DF2": -0.12, "RPBE": 0.15}, "agreement": "The slab's 2 methods with dispersion agree on the sign, and span 0.09 eV, or 43% of r²SCAN+rVV10's value. RPBE, without dispersion, has the opposite sign to r²SCAN+rVV10.", "zero_point_term_to_add_eV": {"r²SCAN+rVV10": 0.01}}, {"quantity": "reaction energy", "definition": "The energy of the path's end less that of the reactants apart. It's negative where the step releases energy. The product is the minimum in which this path ends, and may not be the lowest.", "eV": {"r²SCAN+rVV10": 0.45, "rev-vdW-DF2": 0.73, "RPBE": 1.35}, "agreement": "The slab's 2 methods with dispersion agree on the sign, and span 0.28 eV, or 62% of r²SCAN+rVV10's value. RPBE, without dispersion, has the same sign as r²SCAN+rVV10.", "zero_point_term_to_add_eV": {"r²SCAN+rVV10": -0.09}}], "rate_constants": {"about": "log₁₀ of rates in s⁻¹ over one saddle at one site, by harmonic transition-state theory. Each takes its method's energies, and r²SCAN+rVV10's quantum vibrations of the atoms that the zero-point terms cover, with those under 50 cm⁻¹ raised to that. The spread is that of the methods with dispersion. It isn't the whole error, since tunnelling, other paths, anharmonic motion and the other atoms' entropy are left out. None is given where a barrier is too low for the theory, or from a molecule that the method binds by under 3kT. They haven't been checked against measurements, and aren't rates of growth or etching.", "tables": [{"of": "From the gas over the saddle. It's for a free site and an ideal gas at 1 Torr, and holds while adsorbed molecules mostly desorb again. None is given where they would mostly fill the site.", "rates": [{"celsius": 25, "log10_per_second": {"r²SCAN+rVV10": -25.5, "rev-vdW-DF2": -26.7, "RPBE": -33.5}, "spread_in_decades": 1.2}, {"celsius": 250, "log10_per_second": {"r²SCAN+rVV10": -12.7, "rev-vdW-DF2": -13.3, "RPBE": -17.2}, "spread_in_decades": 0.6}, {"celsius": 600, "log10_per_second": {"r²SCAN+rVV10": -5.6, "rev-vdW-DF2": -6.0, "RPBE": -8.3}, "spread_in_decades": 0.4}]}, {"of": "From the path's start over the saddle. The molecule can desorb instead, so this doesn't rank gases by how readily they react.", "rates": [{"celsius": 25, "log10_per_second": {"r²SCAN+rVV10": -18.7, "rev-vdW-DF2": -18.3, "RPBE": null}, "spread_in_decades": 0.4}, {"celsius": 250, "log10_per_second": {"r²SCAN+rVV10": -4.8, "rev-vdW-DF2": null, "RPBE": null}}]}, {"of": "Backwards from the path's end over the saddle.", "rates": [{"celsius": 25, "log10_per_second": {"r²SCAN+rVV10": -8.6, "rev-vdW-DF2": -5.1, "RPBE": -1.4}, "spread_in_decades": 3.5}, {"celsius": 250, "log10_per_second": {"r²SCAN+rVV10": 1.1, "rev-vdW-DF2": 3.1, "RPBE": 5.2}, "spread_in_decades": 2.0}, {"celsius": 600, "log10_per_second": {"r²SCAN+rVV10": 6.2, "rev-vdW-DF2": 7.4, "RPBE": 8.6}, "spread_in_decades": 1.2}]}]}, "notes": ["A separate search over sites and conformers found no product of this equation alone that lies more than 0.05 eV below this path's."], "states": {"about": "All of these are r²SCAN+rVV10's, unless a key names another method. An atom's number is its place in the cell, and a bonded neighbour is any atom within about 1.3 times the sum of the covalent radii, which at a saddle can be a mere contact. Energies count from the surface before the step, with any arriving gas far away. An imaginary wavenumber is from DFT's curvature along a direction that the optimiser's model gave, so its size is a lower limit. Atoms' moments are Hirshfeld's. Where a molecule has no bound empty level, its LUMO is a state of its box. A d band's centre is taken from 10 eV below the Fermi level to 5 eV above. The dipole is the whole cell's, and is positive where its positive end is on top.", "in_order": [{"state": "the surface before the step", "is": "a minimum", "bonded_neighbours_Å": {"Ag49": "9 Ag at 2.88 to 2.88"}, "bader_charges_e": {"Ag49": -0.02}, "work_function_eV": 4.51, "d_band_centres_from_the_fermi_level_eV": {"Ag49": -4.42}, "dipole_e_Å": 0.0}, {"state": "the arriving gas", "is": "a molecule of CF₄", "lengths_Å": {"F66–C65": 1.32}, "bonded_neighbours_Å": {"C65": "F67 1.32, F66 1.32, F69 1.32, F68 1.32", "F66": "C65 1.32"}, "bader_charges_e": {"C65": 2.66, "F66": -0.66}, "homo_lumo_gap_eV": {"r²SCAN+rVV10": 10.81}}, {"state": "the path's start", "is": "a minimum", "energy_eV": -0.21, "lengths_Å": {"F66–C65": 1.33, "Ag49–F66": 3.91}, "bonded_neighbours_Å": {"Ag49": "9 Ag at 2.87 to 2.89", "C65": "F69 1.32, F68 1.32, F67 1.33, F66 1.33", "F66": "C65 1.33"}, "bader_charges_e": {"Ag49": 0.0, "C65": 2.65, "F66": -0.68, "sum over the atoms from the gas": -0.05}, "work_function_eV": 4.4, "dipole_e_Å": 0.08}, {"state": "the saddle", "is": "a saddle", "energy_eV": 1.76, "lengths_Å": {"F66–C65": 2.04, "Ag49–F66": 2.42}, "imaginary_wavenumber_per_cm": 335, "bonded_neighbours_Å": {"Ag49": "F66 2.42, 9 Ag at 2.82 to 3.00", "C65": "F69 1.31, F67 1.32, F68 1.32", "F66": "Ag54 2.40, Ag50 2.42, Ag49 2.42"}, "bader_charges_e": {"Ag49": 0.13, "C65": 2.15, "F66": -0.67, "sum over the atoms from the gas": -0.54}, "moments_muB": {"cell": 0.65, "Ag49": 0.0, "C65": 0.4, "F66": 0.04}, "work_function_eV": 4.58, "dipole_e_Å": -0.04, "other_bonds_since_the_reactants": "Ag50–F66 and Ag54–F66 formed"}, {"state": "the path's end", "is": "a minimum", "energy_eV": 0.45, "lengths_Å": {"F66–C65": 4.52, "Ag49–F66": 2.29}, "bonded_neighbours_Å": {"Ag49": "F66 2.29, 9 Ag at 2.82 to 3.04", "C65": "F69 1.36, F67 1.37, F68 1.37, Ag52 2.17", "F66": "Ag54 2.28, Ag50 2.28, Ag49 2.29"}, "bader_charges_e": {"Ag49": 0.21, "C65": 1.61, "F66": -0.71, "sum over the atoms from the gas": -1.16}, "work_function_eV": 5.31, "dipole_e_Å": -0.49, "other_bonds_since_the_reactants": "Ag50–F66, Ag52–C65 and Ag54–F66 formed"}]}, "structures": {"about": "Positions in Å of the reacting groups and the atoms that hold them, with the vacuum along +z. The minima and saddles are r²SCAN+rVV10's. The slab is periodic in its plane, so two bonded atoms may be printed a cell apart.", "the path's start": "Ag49 -0.01 6.66 13.03; Ag50 -1.45 9.16 13.04; Ag52 1.43 4.16 13.04; Ag54 1.43 9.16 13.03; C65 1.21 7.61 16.70; F66 0.82 8.78 16.21; F67 0.40 6.66 16.26; F68 2.45 7.35 16.30; F69 1.16 7.65 18.02", "the saddle": "Ag49 -0.01 6.60 13.03; Ag50 -1.50 9.19 13.06; Ag52 1.44 4.15 13.04; Ag54 1.49 9.19 13.04; C65 0.76 7.48 16.43; F66 0.02 8.32 14.73; F67 0.32 6.24 16.48; F68 2.07 7.52 16.33; F69 0.33 8.19 17.44", "the path's end": "Ag49 -0.02 6.58 13.06; Ag50 -1.53 9.20 13.06; Ag52 1.45 4.14 13.07; Ag54 1.52 9.20 13.06; C65 1.48 4.13 15.24; F66 0.00 8.34 14.52; F67 1.12 2.93 15.79; F68 2.71 4.40 15.77; F69 0.64 5.05 15.80"}, "run_times": ["search for the step's paths with the learned potential PET-MAD and D3(BJ) (69 atoms): 2,929 s on 16 vCPUs (AMD EPYC).", "starts for a second search with the learned potential PET-MAD and D3(BJ) (69 atoms): 172 s on 8 vCPUs (AMD EPYC).", "searches for saddles and their ends with a learned potential, and not DFT (69 atoms): 140 s on one shared H100.", "single points on a second search's paths with the learned potential PET-MAD and D3(BJ) (69 atoms): 55 s on 4 vCPUs (AMD EPYC).", "r²SCAN+rVV10 relaxation, with the learned potential PET-MAD choosing the steps, 7 runs (64 to 69 atoms): 248 to 1,237 s each on 16 vCPUs (AMD EPYC 9755, Intel Xeon, Intel Xeon 6975P-C, Intel Xeon Platinum 8375C).", "r²SCAN+rVV10 single point, with a search for lower electronic states, 10 runs (64 to 69 atoms): 614 to 1,559 s each on 16 vCPUs (AMD EPYC, AMD EPYC 9755, Intel Xeon, Intel Xeon 6975P-C).", "r²SCAN+rVV10 relaxation of a molecule in the DFT code, with the learned potential PET-MAD choosing the steps (5 atoms): 15 s on 8 vCPUs (AMD EPYC).", "r²SCAN+rVV10 single point of a molecule in the DFT code, with a search for lower electronic states (5 atoms): 16 s on 8 vCPUs (AMD EPYC).", "r²SCAN+rVV10 search for saddles and their ends in the DFT code, with the learned potential PET-MAD choosing the steps (69 atoms): 11,800 s on 16 vCPUs (AMD EPYC).", "r²SCAN+rVV10 search for saddles and their ends in the DFT code, with the learned potential PET-MAD choosing the steps (69 atoms): 14,477 s on 32 vCPUs (AMD EPYC).", "r²SCAN+rVV10 single point, with a search for lower electronic states, 3 runs (69 atoms): 435 to 654 s each on 32 vCPUs (AMD EPYC, Intel Xeon).", "rev-vdW-DF2 single point of a molecule in the DFT code, with a search for lower electronic states (5 atoms): 10 s on 8 vCPUs (AMD EPYC).", "RPBE single point of a molecule in the DFT code, with a search for lower electronic states (5 atoms): 5 s on 8 vCPUs (AMD EPYC).", "rev-vdW-DF2 single point, with a search for lower electronic states (64 atoms): 396 s on 16 vCPUs (AMD EPYC).", "RPBE single point, with a search for lower electronic states (64 atoms): 345 s on 16 vCPUs (AMD EPYC).", "rev-vdW-DF2 single points on 3 structures in the DFT code, with a search for lower electronic states (69 atoms): 1,006 s on 32 vCPUs (AMD EPYC).", "RPBE single points on 3 structures in the DFT code, with a search for lower electronic states (69 atoms): 1,909 s on 32 vCPUs (Intel Xeon).", "r²SCAN+rVV10 force constants by finite differences in the DFT code, 3 runs (64 to 69 atoms): 695 to 5,134 s each on 16 vCPUs (AMD EPYC, Intel Xeon).", "r²SCAN+rVV10 force constants by finite differences in the DFT code (5 atoms): 65 s on 8 vCPUs (AMD EPYC).", "r²SCAN+rVV10 force constants by finite differences in the DFT code (69 atoms): 6,774 s on 32 vCPUs (Intel Xeon)."]}